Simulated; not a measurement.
{"formula": "ZnO", "space_group": "P6_3mc", "property": "a dopant's or impurity's charge states, levels and formation energy", "of": {"defect": "Fe on Zn's site"}, "series": ["Guests on Zn's site in ZnO (P6_3mc)", "Fe on Zn's site in different crystals"], "results": {"r²SCAN": {"method": {"name": "r²SCAN supercell at one k-point, searched from several starting structures in PBEsol, corrected for its size, and set against HSE06's band edges", "program": "VASP 6.6.1 for the supercells and the alignment of the band edges, and our DFT code for the host's permittivities, gap in HSE06 and competing phases, with our own scripts for the search, the relaxations and the size correction", "known_error": "As it's run here, against 45 measured levels of 3d metals on a site (19 in Si or Ge), this method was 0.21 eV off on average, or 17% of the gap (101% at worst), and mostly too high, where guessing mid-gap is 24% off. Any that it didn't find in the gap (8) count as at its edge. That missed our pass mark, since it often mistook the change from one guest to another. As it's run here, 30 levels of 3d metals were 0.19 eV from measured ones on average, or 22% of their mean depth, and mostly too high. Any that it didn't find in the gap (1) count as at its edge. The tests of the method as it's run here weren't blind: the calculation, and our rules for which values count, were refined after results on those cases had been seen, though nothing was fitted to them. With earlier builds and no larger supercell, a blind test passed our mark on 28 levels of Ti to Cu, nearly all in tetrahedral semiconductors, whose depths were 0.18 eV from measured ones on average (21% of the mean depth), though both in gaps of over 3.5 eV were 0.8 eV too high. Formation energies were checked only for 8 interstitial 3d metals in Si, and were 0.43 eV (16%) from measured ones on average, and mostly too low.", "formation_energies": "They are VASP's, and aren't shifted to our DFT code's, since no repeat in that code gave one. Only one of the host's elements is set by our DFT code's formation energy of the host. VASP's PAW files here are lighter, and on 247 binary compounds such files' formation energies differed from our DFT code's by 2% on average, but by up to 0.6 eV an ion in oxides."}, "values": {"stable_charges": null, "transition_levels": null, "formation_energy_with_fermi_level_at_valence_band_top_eV": null, "formation_energy_with_fermi_level_in_mid_gap_eV": null}}, "HSE06": {"method": {"name": "HSE06 supercell at one k-point, with the atoms relaxed from where r²SCAN left them after a search in PBEsol, and also from where the other hybrid did, and corrected for its size", "program": "Our DFT code, after the semilocal runs in VASP 6.6.1, with our own scripts for the search, the relaxations and the size correction", "known_error": "As it's run here, against 45 measured levels of 3d metals on a site (19 in Si or Ge), this method was 0.18 eV off on average, or 16% of the gap (101% at worst), where guessing mid-gap is 24% off. Any that it didn't find in the gap (7) count as at its edge. That missed our pass mark, since it often mistook the change from one guest to another. As it's run here, 30 levels of 3d metals were 0.18 eV from measured ones on average, or 21% of their mean depth. Any that it didn't find in the gap (5) count as at its edge. The tests of the method as it's run here weren't blind: the calculation, and our rules for which values count, were refined after results on those cases had been seen, though nothing was fitted to them."}, "values": {"stable_charges": null, "transition_levels": null}}, "DD-RSH-CAM": {"method": {"name": "DD-RSH-CAM supercell at one k-point, with the atoms relaxed from where r²SCAN left them after a search in PBEsol, and corrected for its size", "program": "Our DFT code, after the semilocal runs in VASP 6.6.1, with our own scripts for the search, the relaxations and the size correction", "known_error": "As it's run here, against 42 measured levels of 3d metals on a site (19 in Si or Ge), this method was 0.23 eV off on average, or 19% of the gap (89% at worst), where guessing mid-gap is 24% off. Any that it didn't find in the gap (7) count as at its edge. That missed our pass mark, since it often mistook the change from one guest to another. It gave no value for 3 more. As it's run here, 27 levels of 3d metals were 0.44 eV from measured ones on average, or 51% of their mean depth. We count that as a miss. Any that it didn't find in the gap (7) count as at its edge. It gave no value for 3 more, which may be the harder ones. The tests of the method as it's run here weren't blind: the calculation, and our rules for which values count, were refined after results on those cases had been seen, though nothing was fitted to them."}, "values": {"stable_charges": null, "transition_levels": null}}}, "agreement": "No functional gave this defect settled charges or levels, so there are none to compare. At a charge of +2 their spins differ, with a net moment of 2 μB in r²SCAN, 2 μB in HSE06 and 4 μB in DD-RSH-CAM.", "explaining_quantities": {"about": "These are for the first supercell, and the charges that came out stable, except those whose energy is only an estimate. Each functional relaxes from the last one's structure, and stops once it's predicted to gain under 8 meV more (16 in r²SCAN, after its first step), so distances may be a few hundredths of an Å off its own minimum, or still the last one's. One k-point can split bonds that should be equal, by as much as 6% for a soft centre in a narrow gap, and so a splitting of that size doesn't show a real distortion. A guest's move off its site may be false too. Orbitals are Kohn–Sham ones at the supercell's one k-point, which misses the band edges, and count from that functional's own valence-band top with no correction for the cell's charge, so they aren't transition levels. The nearest atoms needn't all be bonded.", "host_band_edges_on_r²SCAN's_structure_with_the_mean_potentials_aligned": {"r²SCAN": {"valence_band_top_eV": 0.0, "conduction_band_bottom_eV": 1.23}, "HSE06": {"valence_band_top_eV": -0.91, "conduction_band_bottom_eV": 1.63}}, "r²SCAN": {"moments_and_shares": "within VASP's atomic spheres", "nearest_atoms_of_the_replaced_atom_Å": {"O": [1.97, 1.97, 1.97, 1.98]}, "by_charge": {"+1": {"is_settled": false, "no_atom_moved_in_this_functional": true, "nearest_atoms_Å": {"O": [1.9, 1.9, 1.9, 1.9]}, "guest_off_its_site_Å": 0.01, "largest_move_of_a_host_atom_Å": 0.08, "the_cell's_moment_μB": 5, "moment_on_the_guest_μB": 4.01, "highest_filled_orbital": {"eV": -0.16, "percent_on_the_guest": 1}, "lowest_empty_orbital": {"eV": 1.76, "percent_on_the_guest": 87}}}}, "HSE06": {"moments_and_shares": "Hirshfeld's and Voronoi's, in our DFT code", "nearest_atoms_of_the_replaced_atom_Å": {"O": [1.97, 1.97, 1.97, 1.98]}, "by_charge": {"+1": {"is_settled": false, "nearest_atoms_Å": {"O": [1.89, 1.89, 1.89, 1.89]}, "guest_off_its_site_Å": 0.01, "largest_move_of_a_host_atom_Å": 0.09, "the_cell's_moment_μB": 5, "moment_on_the_guest_μB": 4.15, "highest_filled_orbital": {"eV": -0.18, "percent_on_the_guest": 0}, "lowest_empty_orbital": {"eV": 3.34, "percent_on_the_guest": 5}}}}, "DD-RSH-CAM": {"moments_and_shares": "Hirshfeld's and Voronoi's, in our DFT code", "nearest_atoms_of_the_replaced_atom_Å": {"O": [1.97, 1.97, 1.97, 1.98]}, "by_charge": {"+2": {"is_settled": false, "nearest_atoms_Å": {"O": [1.88, 1.89, 1.89, 1.89]}, "guest_off_its_site_Å": 0.01, "largest_move_of_a_host_atom_Å": 0.29, "the_cell's_moment_μB": 4, "moment_on_the_guest_μB": 4.37, "highest_filled_orbital": {"eV": -0.07, "percent_on_the_guest": 0}, "lowest_empty_orbital": {"eV": 2.84, "percent_on_the_guest": 0}}, "+1": {"is_settled": false, "nearest_atoms_Å": {"O": [1.88, 1.88, 1.88, 1.89]}, "guest_off_its_site_Å": 0.01, "largest_move_of_a_host_atom_Å": 0.1, "the_cell's_moment_μB": 5, "moment_on_the_guest_μB": 4.37, "highest_filled_orbital": {"eV": -0.2, "percent_on_the_guest": 0}, "lowest_empty_orbital": {"eV": 4.75, "percent_on_the_guest": 1}}}}}, "structure": {"host": {"relaxed_in": "r²SCAN", "relaxed_by": "our DFT code", "cell": {"a": 3.235, "c": 5.212}, "sites": [["Zn", "2b", "1/3", "2/3", 0], ["O", "2b", "1/3", "2/3", 0.3796]], "starting_structure": "a measured one from the Crystallography Open Database"}, "defect_in_r²SCAN": {"supercell_vectors_Å": [[9.706, 0.0, 0.0], [4.853, 8.406, 0.0], [0.0, 0.0, 10.423]], "the_16_nearest_atoms_from_the_guest_by_charge_Å": {"+1, not settled": [["O", -0.01, -0.01, 1.9], ["O", 1.56, -0.89, -0.61], ["O", 0.0, 1.8, -0.61], ["O", -1.56, -0.9, -0.61], ["O", -0.02, -0.01, -3.22], ["Zn", -0.02, 1.86, -2.63], ["Zn", 1.61, -0.95, -2.63], ["Zn", -0.01, 1.88, 2.62], ["Zn", 1.62, -0.96, 2.62], ["Zn", -1.65, -0.96, 2.62], ["Zn", -1.64, -0.95, -2.63], ["Zn", -1.61, -2.82, 0.0], ["Zn", -3.25, 0.02, 0.0], ["Zn", 1.62, -2.82, 0.0], ["Zn", 1.64, 2.82, 0.0], ["Zn", -1.63, 2.82, 0.0]]}}}, "notes": {"on all the methods": ["Charges from +2 to −2 were calculated, in a supercell of 72 atoms whose images lie 9.7 Å apart. There, at one mean-value k-point, away from Γ, VASP relaxed 28 defect structures with PBEsol, and then, with r²SCAN, the best at each charge that the defect held. A relaxation stops, often at its first step in the second functional, once it is predicted to gain under 4 meV more in the first or 8 meV in the second (16 after its first step), and that gain is counted. One that runs out of steps may have up to 50 meV left. The size correction (after Kumagai and Oba) uses a static permittivity of 8.8 to 9.7 by axis.", "An electron that might trap itself beside it wasn't sought.", "Only the nearest neighbours are listed, so longer bonds may be left out.", "Every value leaves out spin–orbit coupling, which in r²SCAN narrows the host's gap by 0.02 eV (2%).", "The host was relaxed with its symmetry kept. On a coarser k-mesh that both codes took, VASP's gap with the supercell's PAW files differs from our DFT code's in HSE06 by −0.058 eV (−2.3%), and in DD-RSH-CAM by −0.083 eV (−2.1%). The conduction-band bottom is set by our DFT code's gap, so depths below it from VASP's cells would change by as much against VASP's own.", "DD-RSH-CAM's share of exact exchange comes from the electronic permittivity in r²SCAN, and wasn't made self-consistent. Fitted to the screening in the random-phase approximation on r²SCAN's bands, its inverse range is 1.40 Å⁻¹.", "The search can miss a lower structure. In the quickest 59 settled defects of a random sample, twelve further random starting structures at each charge that they held lowered the least energy at some Fermi level by over 0.1 eV in 8, in r²SCAN's first supercell, and by up to 1.3 eV (26% of that gap). This record's search had no such random structures.", "To scale any error here, 0.1 eV is 3.9% of this crystal's gap in HSE06. The tests and other runs of ours that the methods' notes cite mostly used earlier builds of the programs."], "on r²SCAN": ["The band edges are HSE06's, by our DFT code, 2.5 eV apart, with the top placed by VASP. Aligned by the mean electrostatic potential, HSE06's valence-band top lies 0.92 eV below r²SCAN's, and its conduction-band bottom 0.40 eV above r²SCAN's, whose gap is 1.23 eV with the supercell's settings. Unless it is said below, a deep level stays put while those edges move, so its depth changes by that edge's shift.", "The defect's levels aren't settled, since at a charge of 0 and −2 a run didn't finish or didn't settle.", "The study goes on without counting those runs of the defect, so none of the numbers below is settled. That leaves no calculated state at a charge of 0, though one there may be stable. It may lie far lower, so any formation energy below may be far too high, and any charge beyond those that were calculated is a guess. As the Fermi level rises through the gap, the defect's charge goes from +1 to 0. (+1/0) isn't settled: at a charge of 0, a state that holds its electron may be missing. It isn't known whether the defect can turn negative.", "At a charge of +1, with five unpaired electrons and 84% of the atoms' spin on one Fe, it has 4 O at 1.90 Å, where Zn had 4 O at 1.97 Å.", "Formation energy, not settled: −0.80 eV with the Fermi level in mid-gap (−2.07 eV at the valence-band top and 0.44 eV or less at the conduction-band bottom), under the conditions of growth that favour the defect most, with chemical potentials, counted from the elements at 0 K, of 0.00 eV for Fe and −0.40 eV for Zn, in equilibrium with elemental Fe and solid Fe₃O₄ from the Materials Project. Where the energy is below zero, the defect would form until it had moved the Fermi level.", "At a charge of −2 at least one starting structure didn't settle, or moved atoms too far out for this cell, and is left out. Where Fe has a partly filled d or f shell, its levels are less sure, since r²SCAN misplaces such a shell. At a charge of +2 a state with four unpaired electrons lay lowest in PBEsol, but had some of its charge in a band. So the one that was kept, with two unpaired electrons, may be an excited state, and that charge more stable than it seems.", "The chemical potentials rest on energies at 0 K in r²SCAN, by our DFT code, of the elements, the host and any competing phases, each relaxed within its symmetry and searched for lower magnetic states in small cells. Those phases were picked from lists of known and predicted crystals by earlier calculations and learned potentials' estimates, so one may have been missed. Unmeasured cells that seem to be only the host with a little of the guest weren't counted."], "on HSE06": ["The defect's levels aren't settled, since at a charge of 0 and −2 a run didn't finish or didn't settle. The study goes on without counting those runs of the defect, so none of the numbers below is settled. That leaves no calculated state at a charge of 0, though one there may be stable. It may lie far lower, so any formation energy below may be far too high, and any charge beyond those that were calculated is a guess.", "Our DFT code then relaxed the perfect cell and six of the defect's structures in HSE06, on the same lattice. The perfect cell's atoms moved by up to 0.01 Å, which gained 0.00 eV, and the defect's structures were given the same moves beforehand. The valence-band top and the gap of 2.54 eV are HSE06's by our DFT code for the crystal's own cell, whose atoms were relaxed likewise, but on a k-mesh and with its symmetry kept. That hardly changed the gap.", "At each structure's end our DFT code searched for a lower electronic state, with the net spin free. The atoms were held in that search, so it can miss a state that is lower only once they have moved. At a charge of +2 it found a state 0.88 eV lower, with a net moment of 4.0 μB, which isn't counted, since a carrier is in a band or a wide orbital there, which gains too much by exchange with itself in so small a cell.", "At a charge of +2 the defect was also relaxed from the structure and spin that it has in DD-RSH-CAM, which gave no clearly lower state that it holds tightly.", "As the Fermi level rises through the gap, the defect's charge goes from +1 to 0. (+1/0) isn't settled: at a charge of 0, a state that holds its electron may be missing. It isn't known whether the defect can turn negative.", "Counting from the valence-band top, the study from r²SCAN's energies, in the same gap, has (+1/0) not settled.", "At a charge of +1, with five unpaired electrons and 83% of the atoms' spin on one Fe, it has 4 O at 1.89 Å, where Zn had 4 O at 1.97 Å.", "In HSE06 some of the charge is in a band at a charge of −2, so that state is left out.", "The defect's own relaxation in HSE06 gained 0.12 eV at +2 and 0.01 eV at +1.", "At a charge of −2 at least one starting structure didn't settle, or moved atoms too far out for this cell, and is left out. Where Fe has a partly filled d or f shell, its levels are less sure, since its starting structures and spins come from semilocal functionals, and a hybrid too can misplace such a shell."], "on DD-RSH-CAM": ["The defect's levels aren't settled, since at a charge of 0 and −2 a run didn't finish or didn't settle. The study goes on without counting those runs of the defect, so none of the numbers below is settled. That leaves no calculated state at a charge of 0, though one there may be stable. It may lie far lower, so any formation energy below may be far too high, and any charge beyond those that were calculated is a guess.", "Our DFT code then relaxed the perfect cell and six of the defect's structures in DD-RSH-CAM, on the same lattice. The perfect cell's atoms moved by up to 0.01 Å, which gained 0.01 eV, and the defect's structures were given the same moves beforehand. The valence-band top and the gap of 3.94 eV are DD-RSH-CAM's by our DFT code for the crystal's own cell, whose atoms were relaxed likewise, but on a k-mesh and with its symmetry kept. That hardly changed the gap. DD-RSH-CAM's share of exact exchange falls from 100% at short range to 23% at long range, which is the inverse of the crystal's electronic permittivity, and is half way between at 0.3 Å.", "At each structure's end our DFT code searched for a lower electronic state, with the net spin free. The atoms were held in that search, so it can miss a state that is lower only once they have moved. At a charge of +2 the state that counts is that search's, with four unpaired electrons, and lies 2.93 eV below the state with two unpaired electrons from which the search began, which is part of its gain on relaxing.", "As the Fermi level rises through the gap, the defect's charge goes from +2 to +1, then 0. (+2/+1) lies 0.49 eV above the valence-band top and 3.45 eV below the conduction-band bottom. (+1/0) isn't settled: at a charge of 0, a state that holds its electron may be missing. It isn't known whether the defect can turn negative.", "Counting from the valence-band top, the study from r²SCAN's energies, in HSE06's gap of 2.5 eV, has (+1/0) not settled.", "At a charge of +1, with five unpaired electrons and 87% of the atoms' spin on one Fe, it has 4 O at 1.88 Å, where Zn had 4 O at 1.97 Å. At a charge of +2, with four unpaired electrons and 72% of the atoms' spin on one Fe, it has 4 O at 1.89 Å, where Zn had 4 O at 1.97 Å.", "In DD-RSH-CAM some of the charge is in a band at a charge of −2, so that state is left out.", "The defect's own relaxation in DD-RSH-CAM gained 3.05 eV at +2 and 0.02 eV at +1.", "At a charge of +2 the defect can capture an electron from the conduction-band bottom, which frees 3.45 eV. Its luminescence isn't settled, since its levels aren't, so these numbers are only for information. The atoms then move, by 3.4 amu^½ Å in mass-weighted distance, and give 1.11 eV to phonons, so the emission peaks at 2.34 eV. By the forces that set off that motion, the phonons' mean energy is 38 meV, and so the Huang–Rhys factor is 29. That makes the band 0.49 eV wide at half its height in the cold, and 0.61 eV at 300 K. The two states' parabolas cross 1.2 eV up, which is the classical barrier to capture without light. Any error in DD-RSH-CAM's gap passes into these energies.", "At a charge of −2 at least one starting structure didn't settle, or moved atoms too far out for this cell, and is left out. Where Fe has a partly filled d or f shell, its levels are less sure, since its starting structures and spins come from semilocal functionals, and a hybrid too can misplace such a shell."]}, "run_times": ["HSE06 single point, with a search for lower states, in our DFT code (72 atoms): 217 s on 8 vCPUs (AMD EPYC).", "HSE06 relaxation, with a search for lower states, in our DFT code (72 atoms): 137 s on 8 vCPUs (AMD EPYC).", "HSE06 band edges of the host in our DFT code (4 atoms): 7 s on 16 vCPUs (AMD EPYC).", "HSE06 relaxation of the host's own cell in our DFT code (4 atoms): 24 s on 8 vCPUs (Intel Xeon).", "HSE06 band edges of the host in our DFT code (4 atoms): 31 s on 8 vCPUs (Intel Xeon).", "HSE06 relaxation, with a search for lower states, in our DFT code, 5 runs (72 atoms): 25 to 58 s each on one H100.", "HSE06 relaxation, with a search for lower states, in our DFT code (72 atoms): 45 s on one H200.", "DD-RSH-CAM single point, with a search for lower states, in our DFT code (72 atoms): 311 s on 8 vCPUs (AMD EPYC).", "DD-RSH-CAM relaxation, with a search for lower states, in our DFT code (72 atoms): 222 s on 8 vCPUs (AMD EPYC).", "DD-RSH-CAM band edges of the host in our DFT code (4 atoms): 9 s on 16 vCPUs (AMD EPYC).", "DD-RSH-CAM relaxation of the host's own cell in our DFT code (4 atoms): 46 s on 8 vCPUs (Intel Xeon).", "DD-RSH-CAM band edges of the host in our DFT code (4 atoms): 44 s on 8 vCPUs (Intel Xeon).", "DD-RSH-CAM relaxation, with a search for lower states, in our DFT code, 3 runs (72 atoms): 32 to 134 s each on one H100.", "DD-RSH-CAM relaxation, with a search for lower states, in our DFT code, 4 runs (72 atoms): 21 to 109 s each on one H200.", "DD-RSH-CAM single point, with a search for lower states, in our DFT code (72 atoms): 31 s on one H100."]}